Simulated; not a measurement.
{"formula": "PbSO4", "space_group": "Pnma", "property": "relaxed structure and ground state", "method": {"name": "r²SCAN+D4", "program": "dft", "in_general": "The crystal is relaxed with density functional theory in a plane-wave PAW code, using r²SCAN+D4, with spin. That is r²SCAN, a meta-GGA functional, with the D4 correction for dispersion forces. DFT starts from a learned potential's guess (PET-MAD or PET-OMat) where that lies near the starting structure, and from the starting structure too where the guess goes far. A few collinear magnetic orders are tried wherever a moment survives, and the relaxation keeps the starting symmetry unless such an order lowers it. All this is at 0 K, for perfectly ordered crystals, without zero-point energy, spin–orbit coupling or a Hubbard U. D4 adds an attraction between pairs of atoms, whose strength goes by their elements, their numbers of neighbours and their estimated charges, and a term for triples. For many elements the pairs' strength can change abruptly with the number of neighbours, which put steps of up to 40 meV per atom in the energies of their measured crystals as we scaled the cells. Such steps turned up with Be, Na, Mg, K, Ca, Cr, Mn, Fe, Co, Ni, Rb, Sr, Tc, Ru, Pd, In, Sn, Cs, Ba, Eu, Re, Os, Tl and Pb, though seldom with some of them. Smaller ones, of up to about 7 meV per atom, also turned up with some of the other elements, most often Mo and W.", "caveats": ["Spin–orbit coupling, which is left out, may narrow this gap. In our tests on 186 insulators with lead, pooled over methods from PBE and r²SCAN to hybrids and G₀W₀, it took 0.3 eV off the gap in the median, and up to 1.4."]}, "notes": ["The dispersion term of r²SCAN+D4 can change abruptly with an atom's number of neighbours. As we scaled measured crystals' cells, this put steps of up to 13 meV per atom in the energies of some with Pb. We didn't check this crystal or its elements' references for such a step. One could make its cell and energy wrong."], "values": {"volume_Å3_per_atom": 13.16, "density_g_per_cm3": 6.38, "formation_energy_eV_per_atom": -1.638, "band_gap_eV": 4.73, "least_direct_gap_eV": 4.99, "magnetic_order": "none"}, "structure": {"cell": {"a": 8.437, "b": 5.388, "c": 6.946}, "sites": [["Pb", "4c", 0.1874, 0.25, 0.1669], ["S", "4c", 0.0651, 0.25, 0.6836], ["O", "4c", 0.197, 0.25, 0.5428], ["O", "4c", 0.4092, 0.25, 0.9086], ["O", "8d", 0.081, 0.0257, 0.8085]], "relaxed_in": "r²SCAN+D4", "starting_structure": "a measured one from the Crystallography Open Database", "before_relaxation": {"space_group": "Pnma", "cell": {"a": 8.48, "b": 5.398, "c": 6.958}, "sites": [["Pb", "4c", 0.1878, 0.25, 0.1672], ["S", "4c", 0.0638, 0.25, 0.6837], ["O", "4c", 0.1928, 0.25, 0.5474], ["O", "4c", 0.4079, 0.25, 0.9047], ["O", "8d", 0.0809, 0.0253, 0.809]]}}, "measured": ["Measured at an unlisted temperature: a = 8.480 Å, b = 5.398 Å and c = 6.958 Å (Antao, American Mineralogist, 2012; COD 9015524). The relaxed volume is 0.9% smaller. In the measured cell, the relaxed fractional coordinates put every atom within 0.05 Å of its measured place."], "notes_on_the_results": {"notes": ["Relaxed PbSO₄: space group Pnma, 24 atoms in the primitive cell, 13.16 Å³ per atom, 6.38 g/cm³", "Neighbours: Pb has 10 O at 2.59 to 2.99 Å [2 more O at 3.28 Å]. S has 4 O (1 at 1.46, 1 at 1.48 and 2 at 1.49 Å). O1 has 1 S at 1.48 Å and 3 Pb (1 at 2.61 and 2 at 2.99 Å). O2 has 1 S at 1.46 Å and 1 Pb at 2.59 Å (S–O–Pb 162°). O3 has 1 S at 1.49 Å and 3 Pb (1 at 2.64, 1 at 2.71 and 1 at 2.91 Å).", "Formation energy: −1.638 eV per atom, from fcc Pb (space group Fm-3m), orthorhombic S₈ (space group Fddd) and O₂ molecules.", "Magnetism: no moments survive from a start with parallel spins.", "Band gap (r²SCAN+D4): 4.73 eV, indirect, from a point near k = (0, 0.22, 0) to the zone-boundary point k = (0, 0.5, 0.5). The least direct gap is 4.99 eV, at the zone-boundary point k = (0, 0.5, 0.5). Spin–orbit coupling, which is left out, may narrow this gap. In our tests on 186 insulators with lead, pooled over methods from PBE and r²SCAN to hybrids and G₀W₀, it took 0.3 eV off the gap in the median, and up to 1.4. Here k is in the reciprocal axes of the conventional cell."]}, "run_times": {"this_calculation": ["r²SCAN+D4 single point (24 atoms, 36 k-points, spin-polarised): 89 s on 4 vCPUs (Intel Xeon).", "r²SCAN+D4 relaxation, 2 runs (24 atoms): 10 s (120 k-points, 2 steps) and 45 s (36 k-points, 12 steps) on 16 vCPUs.", "r²SCAN+D4 single point with band energies, 2 runs (24 atoms, 36 k-points): 4 s (bands at 24 k-points) and 10 s (bands at 57 k-points) on 16 vCPUs.", "Together these used 24 vCPU-minutes."]}}